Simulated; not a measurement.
{"formula": "AgCuGa2Te2Se2", "space_group": "C2", "property": "point defect", "of": {"defect": "V on Cu's site"}, "method": {"name": "HSE06 supercell at one k-point, with the atoms held where r²SCAN+rVV10 left them after a search in PBEsol, and corrected for its size", "program": "VASP 6.6.1, with our DFT code for the band gap and the permittivities, and pydefect 0.10.1 for the correction", "known_error": "Twelve levels of V to Ni in five semiconductors, none an oxide or halide, lay 0.2 eV too near the valence band on average and up to 0.75."}, "notes": ["Charges from +4 to −4 were calculated, in a supercell of 48 atoms whose images lie 11.1 Å apart. There, at one mean-value k-point, away from Γ, VASP relaxed 54 defect structures with PBEsol, and then, with r²SCAN+rVV10, the best at each charge that the defect held. A relaxation stops, often at its first step in the second functional, once it is predicted to gain under 4 meV more in the first or 8 meV in the second, and that gain is counted. One that runs out of steps may have up to 50 meV left. The size correction (after Kumagai and Oba) uses a static permittivity of 12.0 to 12.6 by axis.", "Where V has a partly filled d or f shell, its levels are less sure, since its structures and spins come from semilocal functionals, and a hybrid too can misplace such a shell.", "Only the nearest neighbours are listed, so longer bonds may be left out.", "The remaining notes are on the crystal's structure and ground state.", "r²SCAN+rVV10 puts Cu's and Ag's filled d levels too high, so such a compound's gap is typically 0.6 to 1.1 eV too narrow, and can close.", "With spin–orbit coupling a gap in r²SCAN+rVV10 is usually too narrow, so it needn't be nearer the real one than the gap without."], "caution": "Some of these results are doubtful; see the notes after them.", "structure": {"cell": {"a": 8.38, "b": 11.56, "c": 5.911, "beta": 134.21}, "sites": [["Ag", "2a", 0, 0, 0], ["Cu", "2b", 0, 0.7792, 0.5], ["Ga", "2a", 0, 0.5096, 0], ["Ga", "2b", 0, 0.2717, 0.5], ["Te", "4c", 0.2378, 0.6477, 0.9853], ["Se", "4c", 0.2315, 0.3855, 0.466]], "relaxed_in": "r²SCAN+rVV10", "starting_structure": "a calculated one from the Materials Project"}, "values": {"host_band_gap_eV": 1.19, "stable_charges": [1, 0], "further_charges_may_be_stable": true, "transition_levels": [{"charges": "+1/0", "above_valence_band_eV": null, "below_conduction_band_eV": null}]}, "ground_state": {"method": "r²SCAN+rVV10", "program": "our DFT code", "energy_above_hull_meV_per_atom": 34, "magnetic_order": "none"}, "notes_on_the_results": {"notes": ["VASP then ran HSE06 on five of the defect's structures and on the perfect cell, with the atoms held. Those are the states that were stable in r²SCAN or might become so, with any other spin that lay lowest in PBEsol but that neither of the two could hold, and the hybrid hasn't tested any other charge. The valence-band top is the perfect cell's highest level, moved by r²SCAN's step from its k-point to the true top, and the gap of 1.2 eV is HSE06's by our DFT code. These values leave out spin–orbit coupling, which narrows the ground state's gap by 0.12 eV.", "As the Fermi level rises through the gap, the defect's charge goes from +1 to 0. (+1/0) isn't settled: at a charge of 0, a further electron may well be held like the one before it, but this method can't show by how much. It isn't known whether the defect can turn negative.", "Counting from the valence-band top, the study from r²SCAN+rVV10's energies, in the same gap, has (+2/+1) at 0.04 eV; (+1/0) not settled.", "At a charge of +1, with three unpaired electrons and 93% of the atoms' spin on one V, it has 2 Se at 2.52 Å and 2 Te at 2.76 Å, where Cu had 2 Se at 2.45 Å and 2 Te at 2.56 Å, and lies 0.4 Å off the site.", "In HSE06 some of the charge is in a band at a charge of +4 and −1, so those are left out.", "These further numbers aren't settled. By HSE06's own states, at +4, +2, +1, 0 and −1, (+1/0) lies 0.32 eV inside the conduction band."]}, "run_times": {"this_property": ["Our DFT code, r²SCAN single point, 2 runs (8 atoms): 11 s (48 k-points) and 45 s (200 k-points) on 4 vCPUs (Intel Xeon).", "Our DFT code, r²SCAN single point with band energies, 3 runs (8 atoms): from 13 s (112 k-points, bands at 4 k-points) to 39 s (120 k-points, bands at 180 k-points) on 4 vCPUs, summing to 75 s.", "Our DFT code, HSE06 single point with band energies (8 atoms, 75 k-points, bands at 2 k-points): 1.9 min on 16 vCPUs (Intel Xeon 6975P-C).", "Our DFT code, r²SCAN DFPT Γ-point phonons, permittivity and Born charges with their ground state (8 atoms, 200 k-points, further k-points of its own for the field's response): 2.9 min on 16 vCPUs (AMD EPYC).", "pydefect, finite-size charge corrections, 65 runs: 1 to 3 s each on 4 vCPUs, summing to 2.1 min.", "Its runs, timed or not, include those on the perfect crystal, and the semilocal search for the defect's structures."]}}